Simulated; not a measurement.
{"material": "P3₂21 SiO₂(10-10) on Fm-3m Rh(111)", "what": "A dielectric film's permittivity, and the inverse capacitance of its ideal interface, calculated in r²SCAN+rVV10", "check_against_measurements": "The interface capacitance from this method failed its check against measurements, so it is only an ideal, abrupt interface's and shouldn't be taken for a real device's. On six measured capacitors it did worse than guessing, being about 60 m²/F too low for two of amorphous Al₂O₃, for which sapphire stood in, and from 7 too low to 9 too high for the others. The permittivities were far better than guessing, but also missed the bars that were set beforehand: the static one through a few crystals with soft modes, and the electronic one narrowly.", "cell": {"method": "Both lattices are from r²SCAN+rVV10 in VASP, and the electrode is strained to fit the film. This is the pair's smallest fit, whose faces needn't be those that would grow. The learned potential PET-MAD, with D3's dispersion, relaxed 32 placings and chose the endings and how the two lie. r²SCAN+rVV10 in our DFT code then relaxed the stack to 0.01 eV/Å, within any symmetry that it nearly had, and with the electrode's last 3 Å held where that potential left it. The DFT runs have no spin. It wasn't searched for unstable modes, and nothing tests whether the two would react.", "film": {"bulk_lattice_lengths_A": [4.874, 4.874, 5.383], "atoms": 45, "thickness_between_outer_atoms_A": 20.0, "plane_at_the_interface_before_relaxing": "1 O"}, "electrode": {"bulk_lattice_lengths_A": [3.795, 3.795, 3.795], "atoms": 20, "thickness_between_outer_atoms_A": 8.5, "plane_at_the_interface_before_relaxing": "4 Rh", "strain_in_the_plane": "+4.9% and +0.3%"}, "shortest_distance_across": "2.11 Å, from the electrode's Rh to the film's O"}, "definitions": "The permittivity is along the film's normal. For a film of thickness t, 1/C per area is t/(ε ε₀) plus this one interface's inverse capacitance, and a capacitor's other interface adds its own. t counts from where the film would begin if all its atoms had the density of its middle, and each Å by which that plane is moved into the film adds 11.29/ε m²/F. A negative value only means that the film acts thinner than t. The added oxide thickness is the same quantity in Å of SiO₂. The electrode's imperfect screening is included. A small part of that, the Fermi level's rise within its bands, was worked out from its levels outside the program. Here t counts from 0.99 Å above the electrode's highest atom. Our DFT code's own output counts t from the input's dielectric_boundary, midway between the two sides, and lacks that small part, so it prints another value.", "with_relaxed_ions": {"method": "r²SCAN+rVV10, on 6×5 k-points with 0.15 eV of Gaussian smearing. A charged sheet over the film draws in 3×10¹² electrons per cm², and the values come from a straight line through the potential's change in the film. The ions relax in its field, at 0 K, with the film free along its normal and in shear but clamped in its plane. Constant forces cancel those that the first relaxation left.", "program": "Our DFT code (PAW, 500 eV)", "known_error": "The permittivity was a median of 4% from measurements at room temperature, on 39 crystals, but four of the five measured above 30 came out 18 to 110% too high. The inverse capacitance failed its check, and in trials on about 40 stacks a thicker film, a tighter relaxation or an electrode's finer k-mesh moved it by up to 0.8 m²/F, but for one that then fell into another structure.", "warnings": ["Some of these results are doubtful; see the notes after them."], "errors_from_the_lines_bend_and_any_leak_alone": {"permittivity": 0.08, "inverse_capacitance_m2_per_F": 0.5}, "static_permittivity": 4.6, "inverse_interface_capacitance_m2_per_F": -1.8, "added_oxide_thickness_A": -0.6, "notes_on_the_results": {"warnings": ["The gate stack's results may be inaccurate because the permittivity varies by 1.8% near the middle of the film. Use a thicker film of one material."]}}, "with_frozen_ions": {"method": "r²SCAN+rVV10, on 6×5 k-points with 0.15 eV of Gaussian smearing. A charged sheet over the film draws in 3×10¹² electrons per cm², and the values come from a straight line through the potential's change in the film. The ions are frozen.", "program": "Our DFT code (PAW, 500 eV)", "known_error": "The permittivity was 5% too high on average, against 36 measured crystals. This inverse capacitance wasn't compared with measurements. A k-mesh twice as fine moved it by up to 0.3 m²/F on ten electrodes. VASP repeated it within 0.5 on five of the six stacks that had a value in both codes.", "errors_from_the_lines_bend_and_any_leak_alone": {"permittivity": 0.006, "inverse_capacitance_m2_per_F": 0.1}, "electronic_permittivity": 2.43, "inverse_interface_capacitance_m2_per_F": -3.3, "added_oxide_thickness_A": -1.2}, "bulk_crystal": {"method": "The dielectric response of the film's bulk crystal in r²SCAN+rVV10, along the film's normal, at 0 K and in a fixed cell", "program": "our DFT code", "known_error": "Against measurements, the electronic value was 5% too high on average (41 crystals). The static one was a median of 5% off (43), but up to 60% too high where a mode is soft, and over three times too high in rutile.", "pressure_at_this_lattice_GPa": -0.2, "static_permittivity": 4.51, "electronic_permittivity": 2.43}, "structure": {"about": "As relaxed above. The first 45 atoms are the film's.", "cell_in_the_plane_A": [[4.874, 0.0], [0.0, 5.383]], "symbols": "O Si O O O Si Si O O O Si O O O Si Si O O O Si O O O Si Si O O O Si O O O Si Si O O O Si O O O Si Si O O Rh Rh Rh Rh Rh Rh Rh Rh Rh Rh Rh Rh Rh Rh Rh Rh Rh Rh Rh Rh", "positions_A": "3.66 5.03 36.14; 4.49 3.96 35.48; 4.11 2.41 35.30; 0.95 4.24 34.62; 2.05 1.22 34.07; 3.54 1.79 33.91; 1.10 5.44 33.53; 4.50 0.67 33.26; 3.51 3.07 32.90; 1.65 4.81 32.16; 2.63 3.61 31.66; 1.74 2.38 31.10; 3.59 4.19 30.51; 4.59 1.19 29.93; 1.19 1.79 29.70; 3.63 0.00 29.41; 2.15 0.60 29.17; 1.17 2.99 28.62; 4.17 4.77 28.02; 0.23 3.58 27.45; 4.17 2.39 26.89; 1.16 4.18 26.28; 2.14 1.19 25.73; 3.62 1.79 25.50; 1.19 0.00 25.20; 4.58 0.60 24.97; 3.59 2.98 24.41; 1.74 4.79 23.80; 2.66 3.59 23.24; 1.71 2.41 22.67; 3.60 4.17 22.07; 4.57 1.18 21.55; 1.16 1.78 21.29; 3.61 0.00 21.00; 2.13 0.59 20.79; 1.11 2.95 20.17; 4.17 4.80 19.60; 0.09 3.51 19.05; 3.91 2.33 18.69; 0.88 3.92 17.70; 2.02 0.85 17.64; 3.36 1.67 17.33; 1.08 5.23 16.74; 4.47 0.62 16.71; 3.11 2.80 16.19; 2.73 3.50 6.00; 4.34 3.50 8.10; 3.50 4.84 10.25; 2.67 3.50 12.37; 4.23 3.49 14.54; 2.73 0.81 6.00; 4.34 0.81 8.10; 3.50 2.15 10.22; 2.69 0.82 12.41; 4.28 0.76 14.50; 0.30 4.85 6.00; 1.90 4.85 8.10; 1.07 0.82 10.24; 0.18 4.81 12.41; 1.74 4.88 14.55; 0.30 2.15 6.00; 1.90 2.16 8.10; 1.07 3.50 10.25; 0.30 2.13 12.44; 1.89 2.21 14.53"}, "run_times": ["structure search with the learned potential PET-MAD and D3 (65 atoms): 215 s on 16 vCPUs (AMD EPYC).", "r²SCAN+rVV10 relaxation of the stack in our DFT code (65 atoms): 351 s on 16 vCPUs (Intel Xeon).", "r²SCAN+rVV10 gating of the stack with frozen ions in our DFT code (65 atoms): 268 s on 16 vCPUs (AMD EPYC).", "r²SCAN+rVV10 gating of the stack with relaxed ions in our DFT code (65 atoms): 1,418 s on 16 vCPUs (AMD EPYC).", "r²SCAN+rVV10 dielectric response of the bulk crystal in our DFT code (9 atoms): 28 s on 16 vCPUs (AMD EPYC)."]}